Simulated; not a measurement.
{"formula": "SrMnF4", "space_group": "Cmcm", "property": "band gap", "method": {"name": "HSE06, without phonons or spin–orbit coupling", "program": "dft"}, "notes": ["Whether the gap is direct is judged in the zone of the magnetic cell, which is twice as large as the crystal's primitive cell and folds its bands.", "Excitations within a partly filled d shell can absorb light far below this gap.", "The remaining notes are on the crystal's structure and ground state.", "r²SCAN+U can choose the wrong magnetic order, or give one to a crystal that really has none."], "caution": "The crystal's structure or ground state is in some doubt; see the notes after the results.", "values": {"band_gap_eV": 4.5, "gap_type": "direct", "least_direct_gap_eV": 4.5, "sizes_of_the_largest_moments_within_atomic_spheres_μB": {"Mn": 4.16}}, "structure": {"cell": {"a": 4.155, "b": 15.953, "c": 5.654}, "sites": [["Sr", "4c", 0, 0.3171, 0.25], ["Mn", "4c", 0, 0.0907, 0.25], ["F", "4a", 0, 0, 0], ["F", "4c", 0, 0.6187, 0.25], ["F", "8f", 0, 0.1904, 0.5096]], "relaxed_in": "r²SCAN+U (U = 1.7 eV on Mn)", "starting_structure": "a calculated one from the Alexandria database"}, "ground_state": {"method": "r²SCAN+U", "program": "dft", "energy_above_hull_meV_per_atom": 87, "band_gap_eV": 3.44, "magnetic_order": "antiferromagnetic"}, "notes_on_the_results": {"notes": ["The remaining notes are on the crystal's structure and ground state.", "Another structure of this formula, one from Alexandria in space group I4_1/a, lies 57 meV per atom below the crystal."], "on_the_method": {"known_error": "We have no test on such salts of divalent manganese, and in our tests on ten ionic halides without moments, to which it gave 4 to 6 eV, HSE06 was 1.1 to 2.6 eV narrower than the measured band gap."}}, "run_times": {"this_property": ["HSE06 single point with band energies (24 atoms, 18 k-points, bands at 6 k-points, spin-polarised): 60 s on 16 vCPUs (Intel Xeon)."]}}